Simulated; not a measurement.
{"formula": "PbO", "space_group": "P4/nmm", "property": "point defect", "of": {"defect": "O vacancy"}, "method": {"name": "HSE06 supercell at one k-point, with the atoms relaxed from where r²SCAN+rVV10 left them after a search in PBEsol, and corrected for its size, with r²SCAN+rVV10's changes of energy in a larger supercell of 100 atoms", "program": "VASP 6.6.1, with our DFT code for the band gap and the permittivities, and pydefect 0.10.1 for the correction", "known_error": "Seven anion vacancies' levels were 0.5 eV from measured ones on average; those tests had no larger supercell and no relaxation in the hybrid."}, "notes": ["Charges from +2 to 0 were calculated, in a supercell of 48 atoms whose images lie 10.2 Å apart. There, at one mean-value k-point, away from Γ, VASP relaxed six defect structures with PBEsol, and then, with r²SCAN+rVV10, the best at each charge that the defect held. A relaxation stops, often at its first step in the second functional, once it is predicted to gain under 4 meV more in the first or 8 meV in the second, and that gain is counted. One that runs out of steps may have up to 50 meV left. The size correction (after Kumagai and Oba) uses a static permittivity of 8.5 to 19.5 by axis.", "The remaining notes are on the crystal's structure and ground state.", "The gap in r²SCAN+rVV10 is typically 20 to 30% too narrow, by our tests."], "caution": "Some of these results are doubtful; see the notes after them.", "values": {"host_band_gap_eV": 1.96, "stable_charges": [2, 0], "further_charges_may_be_stable": true, "transition_levels": [{"charges": "+2/0", "above_valence_band_eV": 1.47, "below_conduction_band_eV": 0.49}]}, "structure": {"origin_choice": 2, "cell": {"a": 3.979, "c": 5.012}, "sites": [["Pb", "2c", 0.25, 0.25, 0.2363], ["O", "2a", 0.75, 0.25, 0]], "relaxed_in": "r²SCAN+rVV10", "starting_structure": "a measured one from the Crystallography Open Database"}, "ground_state": {"method": "r²SCAN+rVV10", "program": "our DFT code", "energy_above_hull_meV_per_atom": 0, "magnetic_order": "none"}, "notes_on_the_results": {"notes": ["VASP then relaxed the perfect cell and three of the defect's structures in HSE06, on the same lattice but without dispersion forces. The perfect cell's atoms moved by up to 0.02 Å, which gained 0.07 eV, and the defect's structures were given the same moves beforehand. The valence-band top is the perfect cell's highest level, moved by r²SCAN's step from its k-point to the true top. The gap of 1.96 eV is HSE06's by our DFT code on r²SCAN's structure, plus the 0.07 eV by which relaxing widened it at the cell's k-point. These values leave out spin–orbit coupling, which narrows the ground state's gap by 0.05 eV.", "With r²SCAN+rVV10, VASP also relaxed the states that are stable or nearly so in a larger supercell, of 100 atoms whose images lie 12.9 Å apart, and corrected them likewise. That changed their energies by +0.03 eV at +2, −0.04 eV at +1 and −0.09 eV at 0. HSE06 wasn't run in that cell, and its energies at those charges are given the same changes.", "As the Fermi level rises through the gap, the defect's charge goes from +2 to 0. (+2/0) lies 1.47 eV above the valence-band top and 0.49 eV below the conduction-band bottom. It takes more than one electron at once, but there the charge +1 lies 0.08 eV higher, so near that a negative U isn't shown. No negative state was found to be stable in the gap.", "Counting from the valence-band top, the study from r²SCAN+rVV10's energies, in HSE06's gap of 1.89 eV on r²SCAN's structure, has (+2/0) at 1.35 eV.", "At a charge of +2, its 4 nearest Pb (at first 2.31 Å away) move about 0.2 Å outwards, and its 3 nearest O (at first 2.81 Å away) move about 0.35 Å inwards. At a charge of 0, its 4 nearest Pb (at first 2.31 Å away) move about 0.1 Å inwards, and its 3 nearest O (at first 2.81 Å away) move by under 0.05 Å on average.", "The defect's own relaxation in HSE06 gained 0.02 eV at +2, 0.01 eV at +1 and 0.01 eV at 0.", "The following capture's numbers are only for information, and aren't settled, since one of its two states isn't counted as stable. At a charge of 0 the defect can capture a hole from the valence-band top, which frees 1.40 eV. The atoms then move, by 5.1 amu^½ Å in mass-weighted distance, and give 0.58 eV to phonons, so the emission peaks at 0.82 eV. Of that relaxation, 0.20 eV is the correction for the cell's size, mostly for the ions' polarisation beyond it. The motion and its forces are only those within the cell. By the forces that set off that motion, the phonons' mean energy is 31 meV, and so the Huang–Rhys factor is 19. That makes the band 0.32 eV wide at half its height in the cold, and 0.43 eV at 300 K. The two states' parabolas cross 0.29 eV up, which is the classical barrier to capture without light. Any error in HSE06's gap passes into these energies. This capture is at the level (+1/0), 1.40 eV above the valence-band top and 0.56 eV below the conduction-band bottom. That isn't among the levels above, since the state at a charge of +1 misses being stable by 0.08 eV where it comes nearest. In that state, with one unpaired electron and 60% of the atoms' spin on four Pb and two O, its 4 nearest Pb (at first 2.31 Å away) move about 0.05 Å outwards, and its 3 nearest O (at first 2.81 Å away) move about 0.15 Å inwards.", "No run was made at a negative charge, since the search stops where PBEsol shows no level of the defect's own for more electrons, so such a state isn't ruled out."]}, "run_times": {"this_property": ["Our DFT code, r²SCAN single point, 2 runs (4 atoms): 4 s (108 k-points) and 4 s (490 k-points) on 4 vCPUs (Intel Xeon).", "Our DFT code, r²SCAN single point with band energies, 3 runs (4 atoms): from 3 s (108 k-points, bands at 89 k-points) to 5 s (216 k-points, bands at 4 k-points) on 4 vCPUs, summing to 12 s.", "Our DFT code, HSE06 single point with band energies (4 atoms, 108 k-points, bands at 1 k-point): 11 s on 16 vCPUs (AMD EPYC).", "Our DFT code, r²SCAN DFPT Γ-point phonons, permittivity and Born charges with their ground state (4 atoms, 192 k-points, further k-points of its own for the field's response): 22 s on 4 vCPUs (AMD EPYC).", "pydefect, finite-size charge corrections, 12 runs: 2 to 3 s each on 4 vCPUs, summing to 29 s.", "Its runs, timed or not, include those on the perfect crystal, and the semilocal search for the defect's structures."]}}